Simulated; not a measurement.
{"formula": "VO2", "space_group": "P-1", "property": "orbital make-up of the electronic states", "method": {"name": "r²SCAN+U (U = 1 eV on V), with Löwdin's projections of the states", "program": "our DFT code", "known_error": "In our tests on eleven compounds of Cr to Ni, VASP's U, which acts on other orbitals than our DFT code's, gave the d states 1 to 9 points more of the valence edge, in one made the lowest empty state another band's, and moved the d states' centre up by up to 0.4 eV and the anion's p down by up to 0.6 in the five where those were compared, while another choice of orbitals often changes a share by 10 to 60% of itself."}, "notes": ["Our DFT code projects the states on free atoms' orbitals, made orthogonal by Löwdin's method, and our own script averages over energy, so counts and shares are approximate.", "A shell's centre is the mean energy of the middle 80% of its filled states, over all its element's atoms, and its marks are the means around their 10% and 90% points. Its count includes its share of the bonds, so a formally empty shell has one too.", "What a shell has below the lowest energy that is counted, as in the 2s bands of N, O and F, is left out, so its count can be short.", "Energies are from the valence-band top, and states are counted down to −12 eV. A shell may have gaps between its marks, so its centre is a mean and needn't be a level. Weight in a distant band can pull a mark far out, and the centre too.", "The U lowers the filled states of the shell that it acts on and raises the empty ones, so these figures depend on its size.", "The shares of the highest filled and the lowest empty state are means over any states that are degenerate with them. Those within 0.3 eV can differ, since a flatter band nearby can outweigh that state.", "The rest of the states lies in shells that aren't named, such as most elements' outer s, or in no orbital, as between the atoms. Most metals' empty p shells aren't projected on, so their neighbours' counts and shares take in part of that weight.", "The remaining notes are on the crystal's structure and ground state.", "In our tests on oxides, the gap in r²SCAN with a U missed measured ones by 0.5 eV on average, and was about as often too wide as too narrow.", "r²SCAN+U can choose the wrong magnetic order, or give one to a crystal that really has none."], "caution": "The crystal's structure or ground state is in some doubt; see the notes after the results.", "values": {"filled_shells": {"V 3d": {"electrons_per_atom": 3.0, "centre_eV": -3.6, "lower_mark_eV": -5.9, "upper_mark_eV": -0.1}, "O 2p": {"electrons_per_atom": 4.8, "centre_eV": -4.04, "lower_mark_eV": -5.8, "upper_mark_eV": -2.2}}, "shares_within_0.3_eV_of_the_valence_band_top_percent": {"V 3d": 81, "O 2p": 17, "the rest": 2}, "shares_within_0.3_eV_of_the_conduction_band_bottom_percent": {"V 3d": 89, "O 2p": 10, "the rest": 2}, "shares_of_the_highest_filled_state_percent": {"V 3d": 76, "O 2p": 23, "the rest": 2}, "shares_of_the_lowest_empty_state_percent": {"V 3d": 94, "O 2p": 6, "the rest": 1}}, "structure": {"cell": {"a": 4.871, "b": 5.202, "c": 5.893, "alpha": 90.4, "beta": 72.68, "gamma": 81.96}, "sites": [["V", "2i", 0.0187, 0.2447, 0.3624], ["V", "2i", 0.36, 0.1929, 0.7783], ["O", "2i", 0.2098, 0.3853, 0.5842], ["O", "2i", 0.2324, 0.9114, 0.7907], ["O", "2i", 0.2593, 0.8814, 0.3419], ["O", "2i", 0.2585, 0.3275, 0.0594]], "relaxed_in": "r²SCAN+U (U = 1 eV on V)", "starting_structure": "a calculated one from the Alexandria database"}, "ground_state": {"method": "r²SCAN+U", "program": "our DFT code", "energy_above_hull_meV_per_atom": 30, "magnetic_order": "antiferromagnetic"}, "notes_on_the_results": {"notes": ["The remaining notes are on the crystal's structure and ground state.", "The crystal lies 30 meV per atom above another structure of this formula, one from our own calculations in space group P2_1/c.", "Another structure of this formula, a measured one (COD 3000344) in space group P2_1/c, lies 21 meV per atom below the crystal.", "The electrons with a U may settle in several states, and this is the lowest that a search found in this cell."]}, "run_times": {"this_property": ["Our DFT code, r²SCAN+U single point with density of states (24 atoms, 90 k-points, 660-point k-mesh for the density of states, spin-polarised): 6.8 min on 16 vCPUs (AMD EPYC)."]}}